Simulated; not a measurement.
{"material": "amorphous Si₆₉Ca₂₆Y₅ oxynitride with 64% N", "family": "silicate glasses and oxynitrides", "design": {"base": "Si", "second": "Ca", "second_percent": 26, "third": "Y", "third_percent": 5, "fourth": null, "fourth_percent": 0, "nitrogen": 64}, "nominal_atomic_percent": {"Ca": 11.31, "N": 36.16, "O": 20.34, "Si": 30.01, "Y": 2.17}, "method": "The learned potential PET-MAD-S 1.6 cooled 6 melts of about 100 atoms (starting temperature 3600 to 4100 K) at 80 to 91 K/ps, with its pressure corrected to DFT's, to 45% of their starting temperature, and then to 300 K in a few ps. r²SCAN+rVV10 then relaxed each glass's atoms and volume at 0 K. Springs kept the hot anions from pairing. So fast a quench leaves more disorder than a real glass has, and the composition may really crystallise or unmix. VASP then calculated the cells in r²SCAN+rVV10 at one k-point, without spin. A cell counts as relaxed if no force is over 0.15 eV/Å. A learned potential proposes how the ions follow a strain or a field, and directions in which it slides are pinned. That can leave one cell's modulus a fifth too high. The moduli are Voigt's averages, an upper bound. Neighbours are counted within 1.32 times the cation's usual distance to its three nearest anions, and their means are over the cations. The mean bond length averages each kind of bond's median. The formation energy is from the elements' crystals and molecules, whose runs had their own cutoff and k-meshes, with no correction. The electrons' responses are plain r²SCAN's. The spectrum is of independent electrons on a finer mesh, with the empty bands raised by HSE06's shift. Tauc's line is fitted where α is 30,000 to 200,000 per cm, and no gap is given where it ends well below the cells' lowest transitions. The index is at 633 nm, from ε∞ in a finite field, with that spectrum's dispersion.", "check_against_measurements": {"summary": "Against measurements on dense films and bulk glasses of oxides and oxynitrides, this method's mean error, and its root-mean-square error in a change, were: density 1% low and 5% (45 cases); Young's modulus 18% low and 21% (29 cases); index 1% high and 3% (34 cases); dielectric constant κ 3% low and 37% (76 cases); Tauc gap 13% low and 23% (31 cases, and 1 with no value). Over amorphous materials of all sorts, they were 1% high and 2% for 50 bond lengths, and 1% high and 13% for 53 coordination numbers. No formation energy or thermal conductivity was compared.", "properties": {"density": {"bar": "met", "least_change_taken_as_resolved": "12%"}, "Young's modulus": {"bar": "missed, with an error in a change of 21% (23% among films), against a bar of 11% and 64% for predicting no change", "least_change_taken_as_resolved": "26%"}, "refractive index": {"bar": "missed, with an error in a change of 4.1% among films, against a bar of 3.5% and 19% for predicting no change", "least_change_taken_as_resolved": "7%"}, "dielectric constant κ": {"bar": "missed, with an error in a change of 37% (45% among films), against a bar of 15% and 90% for predicting no change", "least_change_taken_as_resolved": "45%"}, "Tauc gap": {"bar": "missed, with an error in a change of 23%, against a bar of 9% and 39% for predicting no change", "least_change_taken_as_resolved": "26%"}, "mean bond length": {"bar": "missed, with an error in a change of 2.7% among films, against a bar of 2% and 22% for predicting no change", "least_change_taken_as_resolved": "4%"}, "mean coordination number": {"bar": "missed, with an error in a change of 13% (15% among films), against a bar of 10% and 69% for predicting no change", "least_change_taken_as_resolved": "17%"}}}, "density_g_per_cm3": {"mean": 3.055, "standard_error": 0.027, "cells": 6}, "youngs_modulus_gpa": {"mean": 141.741, "standard_error": 4.063, "cells": 6}, "refractive_index": {"mean": 1.902, "standard_error": 0.004, "cells": 4}, "static_dielectric_constant": {"mean": 9.715, "standard_error": 0.163, "cells": 4}, "tauc_gap_ev": {"mean": 4.675, "standard_error": 0.078, "cells": 4}, "mean_coordination": {"mean": 4.621, "standard_error": 0.029, "cells": 6}, "mean_bond_length_angstrom": {"mean": 2.012, "standard_error": 0.007, "cells": 6}, "formation_energy_ev_per_atom": {"mean": -1.916, "standard_error": 0.011, "cells": 6}, "reuss_lower_bound_on_youngs_modulus_gpa": 134.09, "neighbours": {"Ca": {"N": {"number": 3.412, "median_distance_angstrom": 2.512}, "O": {"number": 2.559, "median_distance_angstrom": 2.408}}, "N": {"Ca": {"number": 1.069, "median_distance_angstrom": 2.512}, "Si": {"number": 2.433, "median_distance_angstrom": 1.728}, "Y": {"number": 0.24, "median_distance_angstrom": 2.431}}, "O": {"Ca": {"number": 1.426, "median_distance_angstrom": 2.408}, "Si": {"number": 1.549, "median_distance_angstrom": 1.667}, "Y": {"number": 0.254, "median_distance_angstrom": 2.3}}, "Si": {"N": {"number": 2.933, "median_distance_angstrom": 1.728}, "O": {"number": 1.05, "median_distance_angstrom": 1.667}}, "Y": {"N": {"number": 4.0, "median_distance_angstrom": 2.431}, "O": {"number": 2.385, "median_distance_angstrom": 2.3}}}, "spectrum": {"note": "Near and below the gap it includes the defect states that so fast a quench leaves.", "photon_energy_ev": [3.7, 4.2, 4.7, 5.2, 5.7, 6.2, 6.7, 7.2, 7.7], "epsilon_2": [0.005, 0.022, 0.05, 0.183, 0.51, 0.934, 1.549, 2.329, 2.849]}, "notes_on_the_results": {"remarks": ["HSE06's highest filled and lowest empty levels at Γ, which may be a defect's, lie 4.04, 3.50, 4.63, 3.99 eV apart in the cells. It puts the six levels on each side of the gap 0.97 eV further apart, on average, than r²SCAN does.", "Tauc's line is fitted to the cells' mean r²SCAN spectrum of independent electrons, raised by that much, where α is 30,000 to 200,000 cm⁻¹. α first reaches 10,000 cm⁻¹ at 4.85 eV and 100,000 cm⁻¹ at 6.00 eV.", "The cells' own indices are 1.913, 1.900, 1.900, 1.897, and those cells' mean density is 3.029 g/cm³."]}, "run_times": ["melt and quench on the learned potential PET-MAD-S 1.6 (with VASP's single points, to correct its pressure), 6 runs (99 to 103 atoms): 5,212 to 8,618 s each on 4 vCPUs (AMD EPYC).", "r²SCAN+rVV10 relaxation in VASP, 6 runs (99 to 103 atoms): 222 to 782 s each on 16 vCPUs (AMD EPYC, Intel Xeon).", "r²SCAN response to a field in VASP, 4 runs (99 to 101 atoms): 1,284 to 1,947 s each on 16 vCPUs (AMD EPYC).", "r²SCAN+rVV10 force constants in VASP, 4 runs (99 to 101 atoms): 500 to 549 s each on 16 vCPUs (AMD EPYC, Intel Xeon).", "r²SCAN+rVV10 elastic constants in VASP, 6 runs (99 to 103 atoms): 742 to 1,231 s each on 16 vCPUs (AMD EPYC, Intel Xeon).", "HSE06 levels in VASP, 4 runs (99 to 101 atoms): 105 to 295 s each on 16 vCPUs (AMD EPYC, Intel Xeon).", "r²SCAN optical spectrum in VASP, 4 runs (99 to 101 atoms): 428 to 712 s each on 16 vCPUs (AMD EPYC, Intel Xeon)."]}